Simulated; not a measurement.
{"formula": "Fe(SeO3)F", "space_group": "P2_1/c", "property": "phonon spectrum", "method": {"name": "harmonic phonons by finite displacements in r²SCAN+U", "program": "The DFT code for the forces and phonopy 4.13 for the interpolation, with our own scripts for the force constants and sums", "known_error": "In our tests of r²SCAN on magnetic insulators, mostly with a U, the highest optical frequency at Γ, without any longitudinal shift, was typically 1% from the measured one and at worst 35% (17 crystals), and the entropy, which lacks the spins' part, up to 22% too low (4)."}, "notes": ["The force constants are from frozen waves at 8 distinct wavevectors, on a superlattice that is at least 10 Å across.", "The LO–TO splitting is from Born charges and ε∞ found by perturbation theory with PBEsol+U, on the crystal as relaxed in PBEsol+U, with a U of 3.5 eV on Fe, so the longitudinal modes and the highest frequency are less sure than the rest.", "The optical frequencies at Γ are without the shift of the longitudinal modes.", "The sums over the modes are given whether or not the crystal survives to each temperature, and leave out anharmonicity, thermal expansion and the spins' part.", "An instability between the calculated wavevectors could be missed, as could a weak one to a uniform strain.", "The Debye temperature is that of a Debye spectrum with the same mean frequency, and can lie far from the usual one, which rests on the sound waves.", "The dispersion's lines are in the reciprocal axes of the conventional cell, and run from Γ up to the wave that doubles the primitive cell. A point with * is interpolated, which is least sure for the lowest branches, and can make a real mode imaginary. At ζ = 0 the longitudinal modes have their shift for that direction.", "Wavevectors q are in the reciprocal axes of the conventional cell.", "The remaining notes are on the crystal's structure and ground state.", "In our tests on oxides, the gap in r²SCAN with a U missed measured ones by 0.5 eV on average, and was about as often too wide as too narrow.", "r²SCAN+U can choose the wrong magnetic order, or give one to a crystal that really has none."], "structure": {"cell": {"a": 5.009, "b": 5.191, "c": 12.386, "beta": 105.5}, "sites": [["Fe", "4e", 0.1179, 0.2456, 0.0727], ["Se", "4e", 0.3184, 0.1437, 0.335], ["O", "4e", 0.0897, 0.0774, 0.21], ["O", "4e", 0.1127, 0.0612, 0.4243], ["O", "4e", 0.4823, 0.1255, 0.6522], ["F", "4e", 0.2371, 0.5644, 0.5075]], "relaxed_in": "r²SCAN+U (U = 2.5 eV on Fe)", "starting_structure": "a measured one from the Crystallography Open Database"}, "values": {"has_imaginary_modes": false, "highest_frequency_cm-1": 864, "optical_frequencies_at_gamma_cm-1": [63, 71, 90, 95, 110, 114, 124, 128, 141, 144, 146, 153, 162, 166, 176, 181, 183, 190, 214, 217, 222, 222, 224, 226, 237, 242, 247, 257, 267, 285, 291, 293, 295, 295, 302, 336, 341, 342, 345, 356, 361, 398, 399, 403, 407, 424, 425, 432, 443, 446, 466, 477, 480, 518, 539, 542, 548, 580, 641, 657, 663, 703, 703, 753, 825, 834, 835, 839, 846], "highest_longitudinal_frequency_at_gamma_cm-1": 854, "frequencies_at_zone_boundary_cm-1": {"q = (0, 0, 1/2)": [40, 40, 42, 42, 91, 91, 101, 101, 113, 113, 130, 130, 140, 140, 153, 153, 172, 172, 195, 195, 200, 200, 211, 211, 221, 221, 239, 239, 243, 243, 273, 273, 288, 288, 293, 293, 311, 311, 342, 342, 351, 351, 360, 360, 397, 397, 410, 410, 423, 423, 440, 440, 474, 474, 480, 480, 532, 532, 546, 546, 637, 637, 661, 661, 703, 703, 822, 822, 837, 837, 846, 846], "q = (0, 1/2, 0)": [59, 59, 76, 76, 90, 90, 107, 107, 110, 110, 137, 137, 143, 143, 166, 166, 168, 168, 197, 197, 200, 200, 204, 204, 218, 218, 220, 220, 252, 252, 257, 257, 286, 286, 305, 305, 320, 320, 330, 330, 339, 339, 351, 351, 405, 405, 419, 419, 433, 433, 435, 435, 462, 462, 477, 477, 530, 530, 566, 566, 595, 595, 661, 661, 739, 739, 752, 752, 844, 844, 852, 852], "q = (0, 1/2, 1/2)": [61, 61, 76, 76, 98, 98, 102, 102, 116, 116, 127, 127, 143, 143, 162, 162, 181, 181, 186, 186, 194, 194, 211, 211, 222, 222, 230, 230, 240, 240, 248, 248, 292, 292, 305, 305, 324, 324, 328, 328, 339, 339, 350, 350, 402, 402, 421, 421, 425, 425, 453, 453, 454, 454, 477, 477, 541, 541, 551, 551, 599, 599, 661, 661, 739, 739, 753, 753, 845, 845, 852, 852], "q = (1/2, 0, 0)": [63, 64, 78, 86, 96, 97, 105, 118, 120, 128, 132, 132, 139, 154, 155, 168, 169, 174, 181, 190, 190, 192, 205, 216, 216, 224, 225, 245, 248, 251, 271, 273, 275, 292, 293, 296, 302, 324, 325, 330, 337, 340, 357, 359, 402, 404, 412, 419, 432, 434, 434, 437, 439, 464, 466, 469, 532, 533, 534, 550, 595, 642, 674, 694, 708, 757, 771, 806, 840, 842, 850, 855], "q = (1/2, 1/2, 0)": [69, 69, 86, 86, 92, 92, 108, 108, 136, 136, 143, 143, 151, 151, 167, 167, 171, 171, 186, 186, 192, 192, 204, 204, 215, 215, 235, 235, 244, 244, 267, 267, 280, 280, 290, 290, 309, 309, 339, 339, 356, 356, 361, 361, 401, 401, 408, 408, 433, 433, 435, 435, 453, 453, 467, 467, 530, 530, 543, 543, 606, 606, 684, 684, 741, 741, 770, 770, 838, 838, 843, 843], "q = (1/2, 1/2, 1/2)": [71, 71, 85, 85, 103, 103, 106, 106, 134, 134, 144, 144, 149, 149, 162, 162, 179, 179, 182, 182, 190, 190, 210, 210, 210, 210, 230, 230, 245, 245, 269, 269, 280, 280, 301, 301, 302, 302, 337, 337, 357, 357, 359, 359, 402, 402, 407, 407, 435, 435, 436, 436, 450, 450, 469, 469, 536, 536, 537, 537, 607, 607, 683, 683, 741, 741, 770, 770, 838, 838, 843, 843], "q = (1/2, 0, 1/2)": [75, 75, 84, 84, 94, 94, 111, 111, 113, 113, 135, 135, 153, 153, 155, 155, 180, 180, 183, 183, 189, 189, 212, 212, 224, 224, 227, 227, 245, 245, 274, 274, 286, 286, 296, 296, 312, 312, 328, 328, 337, 337, 360, 360, 405, 405, 414, 414, 429, 429, 434, 434, 456, 456, 470, 470, 532, 532, 542, 542, 612, 612, 692, 692, 725, 725, 794, 794, 840, 840, 853, 853]}, "dispersion_cm-1": {"(ζ, 0, 0)": {"ζ = 0": [0, 0, 0, 63, 71, 90, 95, 110, 114, 124, 128, 144, 144, 146, 153, 162, 167, 176, 181, 183, 190, 214, 217, 222, 222, 224, 226, 238, 242, 247, 257, 267, 285, 291, 293, 295, 295, 310, 341, 342, 345, 356, 361, 372, 398, 403, 405, 407, 424, 425, 432, 443, 446, 466, 477, 479, 518, 542, 548, 549, 639, 641, 657, 663, 703, 703, 812, 825, 835, 839, 846, 851], "ζ = 1/4*": [43, 44, 70, 73, 83, 94, 98, 116, 116, 123, 124, 137, 144, 151, 155, 157, 172, 173, 178, 191, 198, 201, 209, 211, 215, 231, 234, 239, 241, 253, 257, 278, 279, 286, 290, 305, 306, 319, 330, 331, 341, 342, 362, 362, 398, 403, 415, 421, 425, 426, 431, 435, 446, 467, 471, 476, 522, 534, 544, 552, 603, 640, 669, 699, 705, 722, 792, 811, 839, 841, 851, 853], "ζ = 1/2": [63, 64, 78, 86, 96, 97, 105, 118, 120, 128, 132, 132, 139, 154, 155, 168, 169, 174, 181, 190, 190, 192, 205, 216, 216, 224, 225, 245, 248, 251, 271, 273, 275, 292, 293, 296, 302, 324, 325, 330, 337, 340, 357, 359, 402, 404, 412, 419, 432, 434, 434, 437, 439, 464, 466, 469, 532, 533, 534, 550, 595, 642, 674, 694, 708, 757, 771, 806, 840, 842, 850, 855]}, "(0, ζ, 0)": {"ζ = 0": [0, 0, 0, 63, 71, 90, 95, 110, 114, 124, 128, 141, 144, 150, 153, 162, 169, 176, 181, 183, 190, 215, 217, 222, 222, 224, 228, 237, 242, 257, 267, 274, 285, 291, 293, 295, 301, 302, 336, 341, 342, 345, 356, 363, 398, 399, 407, 420, 425, 431, 432, 443, 446, 477, 479, 489, 518, 539, 542, 580, 581, 642, 657, 663, 703, 734, 753, 825, 834, 839, 846, 854], "ζ = 1/4*": [39, 45, 60, 72, 73, 90, 101, 109, 111, 122, 133, 138, 144, 145, 152, 166, 168, 174, 176, 187, 189, 211, 213, 216, 225, 227, 234, 235, 237, 246, 263, 265, 274, 296, 296, 303, 313, 315, 332, 336, 340, 343, 352, 357, 399, 407, 412, 420, 427, 433, 434, 436, 455, 475, 478, 478, 523, 535, 551, 577, 584, 618, 658, 664, 720, 737, 749, 791, 841, 842, 852, 853], "ζ = 1/2": [59, 59, 76, 76, 90, 90, 107, 107, 110, 110, 137, 137, 143, 143, 166, 166, 168, 168, 197, 197, 200, 200, 204, 204, 218, 218, 220, 220, 252, 252, 257, 257, 286, 286, 305, 305, 320, 320, 330, 330, 339, 339, 351, 351, 405, 405, 419, 419, 433, 433, 435, 435, 462, 462, 477, 477, 530, 530, 566, 566, 595, 595, 661, 661, 739, 739, 752, 752, 844, 844, 852, 852]}, "(0, 0, ζ)": {"ζ = 0": [0, 0, 0, 65, 71, 90, 95, 110, 114, 124, 128, 141, 144, 146, 153, 162, 167, 176, 181, 183, 190, 214, 218, 222, 224, 226, 229, 239, 242, 247, 257, 267, 285, 291, 295, 295, 299, 332, 341, 342, 345, 356, 357, 361, 398, 400, 403, 407, 424, 429, 432, 443, 466, 477, 479, 486, 518, 542, 542, 548, 633, 641, 657, 663, 703, 703, 813, 825, 835, 839, 841, 846], "ζ = 1/4*": [21, 21, 48, 57, 61, 94, 99, 108, 113, 125, 130, 134, 139, 144, 151, 154, 172, 174, 186, 190, 193, 207, 216, 219, 219, 224, 234, 240, 240, 250, 260, 276, 282, 292, 294, 296, 299, 324, 341, 343, 347, 354, 358, 361, 397, 399, 406, 409, 423, 426, 436, 442, 469, 477, 479, 483, 523, 540, 543, 548, 634, 640, 658, 662, 703, 703, 816, 825, 836, 839, 842, 846], "ζ = 1/2": [40, 40, 42, 42, 91, 91, 101, 101, 113, 113, 130, 130, 140, 140, 153, 153, 172, 172, 195, 195, 200, 200, 211, 211, 221, 221, 239, 239, 243, 243, 273, 273, 288, 288, 293, 293, 311, 311, 342, 342, 351, 351, 360, 360, 397, 397, 410, 410, 423, 423, 440, 440, 474, 474, 480, 480, 532, 532, 546, 546, 637, 637, 661, 661, 703, 703, 822, 822, 837, 837, 846, 846]}}, "density_of_states": {"bin_width_cm-1": 50, "percent_of_modes": [1, 8, 10, 11, 11, 8, 9, 4, 11, 5, 5, 2, 2, 3, 3, 2, 5, 1]}, "mean_frequency_cm-1": 354, "mean_frequency_by_element_cm-1": {"Fe": 254, "Se": 254, "O": 437, "F": 302}, "debye_temperature_of_the_mean_frequency_K": 678, "widest_gap_cm-1": 29, "branch_groups": [{"branches": 44, "range_cm-1": [0, 380], "kinetic_energy_percent": {"O": 37, "Fe": 22, "Se": 21, "F": 20}}, {"branches": 12, "range_cm-1": [396, 489], "kinetic_energy_percent": {"O": 53, "F": 26, "Fe": 15}}, {"branches": 16, "range_cm-1": [518, 864], "kinetic_energy_percent": {"O": 85, "Se": 12}}], "zero_point_energy_meV_per_atom": 65.8, "vibrational_free_energy_meV_per_atom": {"50 K": 66, "100 K": 64, "200 K": 54, "298 K": 37, "600 K": -53, "1000 K": -227}, "vibrational_entropy_J_per_K_mol_atoms": {"50 K": 1.4, "100 K": 5.3, "200 K": 13.5, "298 K": 20.4, "600 K": 35.4, "1000 K": 47.5}, "isochoric_heat_capacity_J_per_K_mol_atoms": {"50 K": 3.1, "100 K": 8.4, "200 K": 15.5, "298 K": 19.2, "600 K": 23.1, "1000 K": 24.2}, "isochoric_specific_heat_at_298_K_J_per_g_K": 0.57, "mean_on_site_force_constant_N_per_m": {"Fe": 268, "Se": 509, "O": 234, "F": 119}, "rms_displacement_along_one_axis_at_298_K_Å": {"Fe": 0.082, "Se": 0.084, "O": 0.105, "F": 0.101}, "rms_displacement_along_one_axis_at_0_K_Å": {"Fe": 0.041, "Se": 0.039, "O": 0.061, "F": 0.061}, "rms_displacement_by_axis_at_298_K_Å": {"Fe": {"a": 0.089, "b": 0.082, "c": 0.075}, "Se": {"a": 0.084, "b": 0.094, "c": 0.073}, "O": {"a": 0.107, "b": 0.113, "c": 0.095}, "F": {"a": 0.092, "b": 0.101, "c": 0.112}}}, "ground_state": {"method": "r²SCAN+U", "program": "dft", "energy_above_hull_meV_per_atom": 0, "magnetic_order": "antiferromagnetic"}, "notes_on_the_results": {"notes": ["The zone's boundary is listed only where a wave doubles the cell. The softest mode there has 40% of its kinetic energy on Se, 27% on Fe and 23% on O, and moves the atoms mostly along b.", "The forces are those of its calculated antiferromagnetic order at 0 K."]}, "run_times": {"this_property": ["r²SCAN+U single point, 163 runs (spin-polarised): from 22 s (48 atoms, 32 k-points) to 5.0 min (96 atoms, 16 k-points) on 16 vCPUs, summing to 4.2 h.", "PBEsol+U single point, 2 runs (48 atoms, spin-polarised): 16 s (18 k-points) and 39 s (60 k-points) on 16 vCPUs (AMD EPYC).", "PBEsol+U relaxation (48 atoms, 18 k-points, spin-polarised, 7 steps): 36 s on 16 vCPUs (AMD EPYC).", "PBEsol+U single point with band energies, 2 runs (48 atoms, 60 k-points, spin-polarised): 51 s (bands at 24 k-points) and 59 s (bands at 56 k-points) on 16 vCPUs (AMD EPYC).", "PBEsol+U DFPT permittivity and Born charges with their ground state (48 atoms, 30 k-points, 48-point k-mesh for the field's response in a reduced basis, spin-polarised): 12 min on 32 vCPUs (AMD EPYC).", "phonopy, phonon spectrum and thermal properties from given force constants (24 atoms): 7 s on 4 vCPUs (AMD EPYC).", "phonopy, phonon density of states from given force constants (24 atoms): 4 s on 4 vCPUs (AMD EPYC).", "phonopy, phonon dispersion from given force constants (24 atoms): 2 s on 4 vCPUs (AMD EPYC).", "Together these used 75 vCPU-hours."]}}